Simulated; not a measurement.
{"material": "amorphous Al₇₆Si₁₄Sr₁₀ oxide", "family": "amorphous high-κ oxides", "design": {"base": "Al", "second": "Si", "second_percent": 14, "third": "Sr", "third_percent": 10, "fourth": null, "fourth_percent": 0, "nitrogen": 0}, "nominal_atomic_percent": {"Al": 30.16, "O": 60.32, "Si": 5.56, "Sr": 3.97}, "method": "One cell of this glass, which learned potentials quenched from the melt and DFT then relaxed. One cell's values scatter about the glass's. Springs kept the hot anions from pairing. So fast a quench leaves more disorder than a real glass has, and the composition may really crystallise or unmix. VASP then calculated the cells in r²SCAN+rVV10 at one k-point, without spin. A cell counts as relaxed if no force is over 0.15 eV/Å. A learned potential proposes how the ions follow a strain or a field, and directions in which it slides are pinned. That can leave one cell's modulus a fifth too high. The moduli are Voigt's averages, an upper bound. Neighbours are counted within 1.32 times the cation's usual distance to its three nearest anions, and their means are over the cations. The mean bond length averages each kind of bond's median. The formation energy is from the elements' crystals and molecules, whose runs had their own cutoff and k-meshes, with no correction. The electrons' responses are plain r²SCAN's. The spectrum is of independent electrons on a finer mesh, with the empty bands raised by HSE06's shift. Tauc's line is fitted where α is 30,000 to 200,000 per cm, and no gap is given where it ends well below the cells' lowest transitions. The index is at 633 nm, from ε∞ in a finite field, with that spectrum's dispersion.", "check_against_measurements": {"summary": "Against measurements on dense films and bulk glasses of oxides and oxynitrides, this method's mean error, and its root-mean-square error in a change, were: density 1% low and 5% (45 cases); Young's modulus 18% low and 21% (29 cases); index 1% high and 3% (34 cases); dielectric constant κ 3% low and 37% (76 cases); Tauc gap 13% low and 23% (31 cases, and 1 with no value). Over amorphous materials of all sorts, they were 1% high and 2% for 50 bond lengths, and 1% high and 13% for 53 coordination numbers. No formation energy or thermal conductivity was compared.", "properties": {"density": {"bar": "met", "least_change_taken_as_resolved": "12%"}, "Young's modulus": {"bar": "missed, with an error in a change of 21% (23% among films), against a bar of 11% and 64% for predicting no change", "least_change_taken_as_resolved": "26%"}, "refractive index": {"bar": "missed, with an error in a change of 4.1% among films, against a bar of 3.5% and 19% for predicting no change", "least_change_taken_as_resolved": "7%"}, "dielectric constant κ": {"bar": "missed, with an error in a change of 37% (45% among films), against a bar of 15% and 90% for predicting no change", "least_change_taken_as_resolved": "57%"}, "Tauc gap": {"bar": "missed, with an error in a change of 23%, against a bar of 9% and 39% for predicting no change", "least_change_taken_as_resolved": "26%"}, "mean bond length": {"bar": "missed, with an error in a change of 2.7% among films, against a bar of 2% and 22% for predicting no change", "least_change_taken_as_resolved": "4%"}, "mean coordination number": {"bar": "missed, with an error in a change of 13% (15% among films), against a bar of 10% and 69% for predicting no change", "least_change_taken_as_resolved": "17%"}}}, "atoms_in_the_cell": {"Al": 30, "O": 59, "Si": 5, "Sr": 4}, "density_g_per_cm3": 3.351, "youngs_modulus_gpa": 116.966, "mean_coordination": 4.795, "mean_bond_length_angstrom": 1.938, "formation_energy_ev_per_atom": -3.227, "static_dielectric_constant": 9.595, "refractive_index": 1.678, "tauc_gap_ev": 5.835, "bulk_modulus_gpa": 81.407, "shear_modulus_gpa": 46.396, "electronic_dielectric_constant": 2.775, "hse06_gap_between_levels_at_gamma_ev": 5.257, "failures": [], "structure_from_the_learned_potential": {"cubic_cell_side_angstrom": 10.386, "positions_angstrom": {"Al": [[4.399, 8.022, 3.523], [10.16, 8.247, 5.641], [1.953, 0.925, 1.322], [6.661, 5.831, 2.433], [4.242, 1.775, 9.881], [7.043, 8.727, 1.343], [10.057, 0.788, 7.537], [0.212, 9.664, 10.092], [6.542, 4.86, 8.221], [4.039, 2.268, 3.538], [1.528, 7.691, 8.342], [4.539, 5.433, 4.563], [8.189, 8.325, 3.79], [2.537, 7.192, 1.012], [7.934, 5.827, 5.607], [10.235, 6.948, 0.501], [2.469, 0.42, 8.207], [1.861, 2.745, 6.158], [1.22, 8.321, 3.249], [10.333, 5.433, 7.148], [9.303, 3.048, 5.675], [4.574, 7.05, 7.013], [4.817, 3.561, 6.363], [4.678, 4.374, 1.179], [7.187, 1.819, 6.837], [7.192, 3.407, 3.574], [5.413, 10.244, 7.535], [2.273, 6.279, 5.645], [2.302, 4.709, 2.616], [5.0, 0.26, 1.909]], "O": [[1.073, 9.815, 1.214], [4.975, 5.358, 6.318], [7.611, 7.38, 2.416], [5.459, 0.988, 0.449], [8.767, 2.956, 2.768], [1.137, 7.367, 4.889], [8.491, 7.456, 5.326], [7.355, 5.15, 4.087], [2.785, 5.169, 4.255], [3.559, 3.454, 2.359], [3.075, 5.481, 1.208], [9.292, 4.766, 5.908], [6.243, 4.016, 2.169], [1.288, 1.562, 7.454], [5.708, 5.915, 0.815], [4.987, 3.54, 4.581], [5.262, 6.149, 8.692], [3.418, 0.889, 2.326], [5.742, 0.892, 5.994], [5.668, 1.261, 3.362], [1.699, 9.875, 4.136], [7.97, 10.121, 1.683], [7.145, 9.61, 4.433], [1.472, 4.82, 6.534], [2.89, 9.98, 6.608], [7.712, 2.473, 5.052], [9.53, 8.295, 10.074], [9.712, 0.475, 9.216], [2.811, 6.898, 7.416], [3.924, 7.21, 5.203], [8.936, 2.119, 7.149], [3.332, 3.158, 7.071], [6.53, 8.127, 10.141], [5.236, 6.429, 3.308], [9.66, 3.217, 0.349], [7.575, 4.102, 9.428], [9.862, 8.764, 3.763], [0.437, 2.514, 5.108], [1.388, 6.789, 9.872], [6.993, 0.484, 8.053], [7.473, 5.988, 7.276], [2.929, 8.008, 2.617], [1.535, 9.381, 8.824], [0.849, 7.177, 1.894], [9.017, 5.724, 0.529], [3.87, 7.74, 10.323], [0.712, 1.929, 2.053], [5.449, 8.99, 2.252], [3.019, 1.646, 4.904], [4.39, 9.711, 4.482], [9.808, 9.785, 6.461], [0.618, 4.475, 2.377], [2.503, 1.379, 10.069], [4.224, 0.762, 8.42], [6.237, 3.278, 7.343], [5.478, 8.535, 7.291], [0.088, 7.223, 7.286], [4.473, 3.504, 10.038], [10.135, 4.727, 8.709]], "Si": [[5.296, 7.058, 10.095], [10.138, 3.222, 1.927], [9.059, 4.493, 9.9], [5.863, 0.136, 4.564], [2.878, 10.373, 5.07]], "Sr": [[9.709, 0.702, 3.629], [2.45, 4.536, 9.008], [8.02, 8.412, 8.082], [7.789, 1.462, 10.325]]}}, "structure_relaxed_by_dft": {"cubic_cell_side_angstrom": 10.361, "positions_angstrom": {"Al": [[4.399, 8.001, 3.509], [10.136, 8.224, 5.633], [1.953, 0.937, 1.318], [6.661, 5.811, 2.415], [4.24, 1.778, 9.845], [7.046, 8.709, 1.331], [10.029, 0.795, 7.52], [0.203, 9.649, 10.072], [6.501, 4.837, 8.213], [4.031, 2.264, 3.519], [1.522, 7.672, 8.323], [4.549, 5.417, 4.55], [8.168, 8.291, 3.796], [2.523, 7.184, 1.008], [7.903, 5.803, 5.603], [10.197, 6.93, 0.504], [2.463, 0.423, 8.185], [1.848, 2.754, 6.147], [1.22, 8.294, 3.25], [10.301, 5.412, 7.126], [9.277, 3.035, 5.64], [4.564, 7.027, 6.997], [4.804, 3.528, 6.343], [4.671, 4.372, 1.166], [7.175, 1.812, 6.818], [7.14, 3.384, 3.572], [5.409, 10.212, 7.52], [2.278, 6.253, 5.635], [2.302, 4.702, 2.611], [4.998, 0.26, 1.902]], "O": [[1.059, 9.811, 1.217], [4.95, 5.327, 6.31], [7.603, 7.364, 2.409], [5.45, 0.986, 0.441], [8.74, 2.96, 2.781], [1.145, 7.348, 4.885], [8.467, 7.43, 5.33], [7.315, 5.13, 4.087], [2.792, 5.145, 4.251], [3.552, 3.449, 2.34], [3.069, 5.476, 1.199], [9.27, 4.751, 5.879], [6.227, 4.001, 2.148], [1.283, 1.564, 7.44], [5.695, 5.913, 0.808], [4.993, 3.526, 4.558], [5.235, 6.139, 8.67], [3.418, 0.89, 2.316], [5.716, 0.892, 5.987], [5.663, 1.261, 3.353], [1.69, 9.855, 4.116], [7.973, 10.107, 1.674], [7.131, 9.581, 4.434], [1.467, 4.792, 6.518], [2.878, 9.951, 6.592], [7.677, 2.454, 5.043], [9.495, 8.279, 10.053], [9.688, 0.488, 9.199], [2.798, 6.879, 7.391], [3.932, 7.191, 5.187], [8.917, 2.126, 7.128], [3.323, 3.138, 7.065], [6.513, 8.126, 10.108], [5.231, 6.412, 3.287], [9.636, 3.209, 0.359], [7.537, 4.078, 9.416], [9.839, 8.729, 3.766], [0.44, 2.501, 5.086], [1.376, 6.769, 9.849], [6.991, 0.474, 8.029], [7.452, 5.956, 7.274], [2.926, 7.988, 2.61], [1.529, 9.361, 8.808], [0.838, 7.173, 1.889], [8.975, 5.711, 0.533], [3.848, 7.743, 10.291], [0.729, 1.947, 2.059], [5.452, 8.968, 2.244], [3.02, 1.648, 4.888], [4.377, 9.687, 4.465], [9.787, 9.761, 6.454], [0.615, 4.493, 2.366], [2.498, 1.402, 10.039], [4.218, 0.745, 8.404], [6.22, 3.258, 7.327], [5.475, 8.506, 7.268], [0.083, 7.199, 7.273], [4.48, 3.506, 9.992], [10.099, 4.707, 8.686]], "Si": [[5.277, 7.057, 10.064], [10.11, 3.229, 1.939], [9.023, 4.476, 9.877], [5.848, 0.136, 4.557], [2.869, 10.352, 5.055]], "Sr": [[9.695, 0.683, 3.585], [2.43, 4.496, 9.005], [8.004, 8.384, 8.054], [7.772, 1.467, 10.295]]}}, "run_times": ["melt and quench on the learned potential PET-MAD-S 1.6 (with VASP's single points, to correct its pressure), 6 runs (98 to 101 atoms): 5,222 to 5,938 s each on 4 vCPUs (AMD EPYC).", "r²SCAN+rVV10 relaxation in VASP, 6 runs (98 to 101 atoms): 198 to 329 s each on 16 vCPUs (AMD EPYC, Intel Xeon).", "r²SCAN response to a field in VASP, 4 runs (98 to 101 atoms): 835 to 1,377 s each on 16 vCPUs (AMD EPYC).", "r²SCAN+rVV10 force constants in VASP, 4 runs (98 to 101 atoms): 482 to 678 s each on 16 vCPUs (AMD EPYC).", "r²SCAN+rVV10 elastic constants in VASP, 6 runs (98 to 101 atoms): 632 to 1,698 s each on 16 vCPUs (AMD EPYC, Intel Xeon).", "HSE06 levels in VASP, 4 runs (98 to 101 atoms): 130 to 222 s each on 16 vCPUs (AMD EPYC).", "r²SCAN optical spectrum in VASP, 4 runs (98 to 101 atoms): 396 to 1,027 s each on 16 vCPUs (AMD EPYC)."]}